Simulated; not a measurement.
{"formula": "Cu5Au5Zn2", "space_group": "C2/m", "property": "electric field gradients and quadrupole couplings", "method": {"name": "r²SCAN", "program": "dft", "known_error": "These runs use's own PAW data, which differ from the ground state's."}, "notes": ["The gradients are for atoms at rest. Vzz is the tensor's principal value of largest size. A coupling is the size of eQVzz/h, for the isotope's tabulated quadrupole moment Q (Stone, IAEA, INDC(NDS)-0833, 2021). A site's number counts its element's sites in the structure's order.", "Spin–orbit coupling is left out, which can move the gradients at and beside Au. In our tests it moved some heavy elements' by next to nothing, and Bi's in Bi₂Se₃ by over half."], "caution": "Some of these results are doubtful; see the notes after them.", "structure": {"cell": {"a": 12.076, "b": 3.622, "c": 8.867, "beta": 116.85}, "sites": [["Cu", "2a", 0, 0, 0], ["Cu", "4i", 0.1754, 0, 0.5084], ["Cu", "4i", 0.2561, 0, 0.2631], ["Au", "2d", 0, 0.5, 0.5], ["Au", "4i", 0.3371, 0, 0.9952], ["Au", "4i", 0.4117, 0, 0.7405], ["Zn", "4i", 0.0903, 0, 0.7503]], "relaxed_in": "r²SCAN", "starting_structure": "a calculated one from the Alexandria database"}, "values": {"sites": {"Cu1": {"Vzz_1e21_V_per_m2": 1.74, "asymmetry": 0.7, "isotope": "63Cu", "quadrupole_coupling_size_MHz": 9.25, "highest_NQR_line_MHz": 4.98}, "Cu2": {"Vzz_1e21_V_per_m2": 1.16, "asymmetry": 0.04, "isotope": "63Cu", "quadrupole_coupling_size_MHz": 6.15, "highest_NQR_line_MHz": 3.08}, "Cu3": {"Vzz_1e21_V_per_m2": -0.97, "asymmetry": 0.69, "isotope": "63Cu", "quadrupole_coupling_size_MHz": 5.19, "highest_NQR_line_MHz": 2.79}, "Au1": {"Vzz_1e21_V_per_m2": -11.9, "asymmetry": 0.97, "isotope": "197Au", "quadrupole_coupling_size_MHz": 157, "highest_NQR_line_MHz": 90.1}, "Au2": {"Vzz_1e21_V_per_m2": -7.51, "asymmetry": 0.23, "Vzz_axis": "at 45° to its shortest bond (to Cu)", "isotope": "197Au", "quadrupole_coupling_size_MHz": 99.3, "highest_NQR_line_MHz": 50.1}, "Au3": {"Vzz_1e21_V_per_m2": 11.2, "asymmetry": 0.49, "Vzz_axis": "along b", "isotope": "197Au", "quadrupole_coupling_size_MHz": 148, "highest_NQR_line_MHz": 76.9}, "Zn": {"Vzz_1e21_V_per_m2": 1.12, "asymmetry": 0.22, "isotope": "67Zn", "quadrupole_coupling_size_MHz": 3.32, "highest_NQR_line_MHz": 0.986}}}, "ground_state": {"method": "r²SCAN", "program": "dft", "energy_above_hull_meV_per_atom": 14, "magnetic_order": "none"}, "notes_on_the_results": {"notes": ["At Au2, a coarser mesh of k-points changes the gradient by 6%.", "By Löwdin's projections in the DFT code, Au1's d orbitals hold 9.76 electrons, and dxy + dx²−y² − (dxz + dyz)/2 − dz² is +0.01, with z along the axis of Vzz; Au2's d orbitals hold 9.76 electrons, and dxy + dx²−y² − (dxz + dyz)/2 − dz² is +0.01, with z along the axis of Vzz; Au3's d orbitals hold 9.76 electrons, and dxy + dx²−y² − (dxz + dyz)/2 − dz² is −0.02, with z along the axis of Vzz. These counts move charge from anions to cations, so they compare only between sites with like neighbours, and to about 0.03 electron. A positive imbalance makes Vzz more positive, but uneven p orbitals, which aren't counted, often outweigh it.", "The gradient at Au1, Au2 and Au3 is less sure than the known error says. Those of linear gold(I) were 11 to 38% too small, and those of square-planar gold(III) up to 1.9 mm/s off, most of all where the measured one is near zero.", "At Cu1, Cu2, Cu3 and Zn, a coarser mesh of k-points may change the gradient by up to a quarter, or by 0.04 × 10²¹ V/m² where it is small.", "Where the asymmetry is near 1, Vzz's sign and axis say little."]}, "run_times": {"this_property": ["r²SCAN single point with electric field gradients (12 atoms, 1,152 k-points): 32 s on 16 vCPUs (Intel Xeon).", "r²SCAN single point with electric field gradients on a coarser k-mesh as a check (12 atoms, 525 k-points): 2.1 min on 4 vCPUs (Intel Xeon).", "r²SCAN single point (12 atoms, 525 k-points): 25 s on 16 vCPUs (AMD EPYC).", "Together these used 24 vCPU-minutes."]}}